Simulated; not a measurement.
{"formula": "BaAl2O4", "space_group": "P2_12_12_1", "property": "electronic permittivity and Born charges", "method": {"name": "HSE06 perturbation theory, with the ions held, on the structure from r²SCAN", "program": "dft", "known_error": "In our tests of HSE06 on 19 crystals without moments, the electronic permittivity was typically 2% from the measured one, and at worst 35% too low."}, "notes": ["The indices and the reflectance, at normal incidence, hold well below the gap and above the vibrations, and the polarisability is by Clausius and Mossotti's relation. A single permittivity is a mean over directions, and the single index and the reflectance follow from the mean electronic permittivity. The principal indices are listed lowest first, and the birefringence is their spread.", "Tensors have x along a and y in the plane of a and b, and a Born tensor is that of the atom at its site's listed position, with a row for each direction of the field. An element's sites are numbered in the structure's order.", "The structure's stability wasn't tested in HSE06.", "The remaining notes are on the crystal's structure and ground state.", "The gap in r²SCAN is typically 20 to 30% too narrow, by our tests."], "values": {"electronic_permittivity": 2.77, "refractive_index": 1.67, "principal_refractive_indices": [1.662, 1.666, 1.668], "birefringence": 0.006, "reflectance_below_the_gap": 0.062, "electronic_polarisability_Å3_per_formula_unit": 9.24, "electronic_permittivity_tensor": [[2.76, 0, 0], [0, 2.78, 0], [0, 0, 2.78]], "born_charges_e": [{"site": "Ba", "mean": 2.64, "tensor": [[2.49, 0, 0.08], [0, 2.89, 0.01], [0.12, 0, 2.55]]}, {"site": "Al1", "mean": 2.5, "tensor": [[2.58, 0, 0.01], [0, 2.39, 0.01], [0.01, 0.01, 2.54]]}, {"site": "Al2", "mean": 2.52, "tensor": [[2.58, 0, 0.03], [0, 2.41, -0.03], [0, 0, 2.56]]}, {"site": "O1", "mean": -1.96, "tensor": [[-1.67, 0, 0.18], [0.01, -2.52, 0], [0.2, 0, -1.68]]}, {"site": "O2", "mean": -1.9, "tensor": [[-1.79, -0.08, -0.08], [-0.09, -1.71, 0.36], [-0.04, 0.32, -2.2]]}, {"site": "O3", "mean": -1.9, "tensor": [[-2.13, -0.2, -0.14], [-0.24, -1.71, -0.26], [-0.16, -0.25, -1.87]]}, {"site": "O4", "mean": -1.9, "tensor": [[-2.06, 0.36, 0.19], [0.41, -1.74, -0.08], [0.19, -0.05, -1.89]]}]}, "measured": ["Measured on BaAl2O4 (P63): refractive index 1.683 (at 589 nm)."], "structure": {"cell": {"a": 5.226, "b": 8.827, "c": 9.04}, "sites": [["Ba", "4a", 0.0042, 0.004, 0.2523], ["Al", "4a", 0.0122, 0.3086, 0.9183], ["Al", "4a", 0.0154, 0.6993, 0.9166], ["O", "4a", 0.0705, 0.5038, 0.9209], ["O", "4a", 0.1416, 0.7634, 0.7482], ["O", "4a", 0.1826, 0.7734, 0.069], ["O", "4a", 0.1855, 0.775, 0.429]], "relaxed_in": "r²SCAN", "starting_structure": "a guess, made by putting other elements into another crystal's structure, and relaxing or resizing it with learned potentials"}, "ground_state": {"method": "r²SCAN", "program": "dft", "energy_above_hull_meV_per_atom": 0, "magnetic_order": "none"}, "notes_on_the_results": {"notes": ["The remaining notes are on the crystal's structure and ground state.", "The crystal's relaxation began in space group P2_1 with 28 atoms in the primitive cell, and ended within 0.03 Å of the higher symmetry of space group P2_12_12_1."]}, "run_times": {"this_property": ["HSE06 single point (28 atoms, 12 k-points): 16 s on 16 vCPUs (AMD EPYC).", "HSE06 DFPT permittivity and Born charges with their ground state (28 atoms, 12 k-points, further k-points of its own for the field's response): 1.9 min on 32 vCPUs (Intel Xeon).", "Together these used 67 vCPU-minutes."]}}